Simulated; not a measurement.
{"formula": "Hf2Ag3In2", "space_group": "C2/m", "property": "electric field gradients and quadrupole couplings", "method": {"name": "r²SCAN", "program": "dft", "known_error": "In our tests on 74 crystals, 83 quadrupole couplings of various elements lay typically 10% from the measured ones, and within 25% four times in five, though small ones can be far off."}, "notes": ["The gradients are for atoms at rest. Vzz is the tensor's principal value of largest size. A coupling is the size of eQVzz/h, for the isotope's tabulated quadrupole moment Q (Stone, IAEA, INDC(NDS)-0833, 2021). A site's number counts its element's sites in the structure's order.", "Spin–orbit coupling is left out, which can move the gradients at and beside Hf and In. In our tests it moved some heavy elements' by next to nothing, and Bi's in Bi₂Se₃ by over half."], "caution": "Some of these results are doubtful; see the notes after them.", "values": {"sites": {"Hf": {"Vzz_1e21_V_per_m2": 10.6, "asymmetry": 0.74, "isotope": "177Hf", "quadrupole_coupling_size_MHz": 865, "highest_NQR_line_MHz": 175}, "Ag1": {"Vzz_1e21_V_per_m2": -4.14, "asymmetry": 0.08}, "Ag2": {"Vzz_1e21_V_per_m2": 2.01, "asymmetry": 0.85}, "In": {"Vzz_1e21_V_per_m2": 5.53, "asymmetry": 0.43, "Vzz_axis": "along b", "isotope": "115In", "quadrupole_coupling_size_MHz": 103, "highest_NQR_line_MHz": 16.9}}}, "structure": {"cell": {"a": 10.806, "b": 3.262, "c": 7.886, "beta": 96.78}, "sites": [["Hf", "4i", 0.1371, 0, 0.4261], ["Ag", "2a", 0, 0, 0], ["Ag", "4i", 0.2983, 0, 0.8673], ["In", "4i", 0.4074, 0, 0.2602]], "relaxed_in": "r²SCAN", "starting_structure": "a calculated one from the Alexandria database"}, "ground_state": {"method": "r²SCAN", "program": "dft", "energy_above_hull_meV_per_atom": 71, "magnetic_order": "none"}, "notes_on_the_results": {"notes": ["By Löwdin's projections, In's p orbital along the axis of Vzz holds 0.75 electrons, and the two across it 0.93 each on average. These counts move charge from anions to cations, so they compare only between sites with like neighbours, and to about 0.03 electron. In our tests an imbalance of under 0.2 electron followed the gradient poorly.", "At Hf, Ag1 and Ag2, a coarser mesh of k-points may change the gradient by up to a quarter, or by 0.04 × 10²¹ V/m² where it is small.", "Where the asymmetry is near 1, Vzz's sign and axis say little."]}, "run_times": {"this_property": ["r²SCAN single point with electric field gradients, 2 runs (7 atoms): 22 s (1,440 k-points) and 42 s (3,024 k-points) on 16 vCPUs (AMD EPYC).", "r²SCAN single point (7 atoms, 750 k-points): 18 s on 16 vCPUs (AMD EPYC).", "Together these used 22 vCPU-minutes."]}}